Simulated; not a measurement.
{"formula": "LaPdSbO6", "space_group": "P312", "property": "piezoelectric response", "method": {"name": "r²SCAN, from the Berry phases and stresses of strained cells, the Born charges and the vibrations at Γ, at 0 K", "program": "dft", "known_error": "In our tests of r²SCAN on three crystals like wurtzite, d₃₃ was 2 to 20% from the measured one, and a soft crystal's coefficients, or those whose electrons' and atoms' parts largely cancel, can be much further off."}, "notes": ["The coefficients are the independent ones of one domain, in Voigt's notation, with x along a and y in the plane of a and b. e is for a held strain, and d for a free crystal. Both change sign in the inverted crystal.", "The values leave out spin–orbit coupling.", "The remaining notes are on the crystal's structure and ground state.", "In our tests on compounds of Rh, Ir, Pd, Pt or Au with oxygen or a halogen, the gap in r²SCAN was typically 30 to 50% narrower than HSE06's, which may itself be too wide."], "structure": {"cell": {"a": 5.232, "c": 5.237}, "sites": [["La", "1a", 0, 0, 0], ["Pd", "1d", "1/3", "2/3", 0.5], ["Sb", "1f", "2/3", "1/3", 0.5], ["O", "6l", 0.3673, 0.0014, 0.7107]], "relaxed_in": "r²SCAN", "starting_structure": "a calculated one, made by putting other elements into a structure from the Materials Project or the Crystallography Open Database and relaxing it with the learned potential PET-OMat"}, "values": {"largest_longitudinal_e_C_per_m2": 0.42, "largest_longitudinal_d_pC_per_N": 4.4, "largest_shear_d_pC_per_N": 9.3, "size_of_hydrostatic_d_pC_per_N": 0.0, "largest_longitudinal_g_mV_m_per_N": 31.3, "largest_thickness_coupling_k2_percent": 0.5, "largest_shear_thickness_coupling_k2_percent": 2.6, "largest_clamped_film_e31f_C_per_m2": 0.68, "largest_harvesting_figure_GPa": 3.4, "e_C_per_m2": {"e14": -0.1, "e22": -0.42}, "d_pC_per_N": {"d14": -4.5, "d22": -4.4}, "elastic_constants_GPa": {"C11": 249, "C12": 132, "C13": 105, "C33": 176, "C44": 59.5, "C15": -19.6}}, "ground_state": {"method": "r²SCAN", "program": "dft", "energy_above_hull_meV_per_atom": 0, "magnetic_order": "none"}, "notes_on_the_results": {"notes": ["The longitudinal e is largest in size along the lattice's [1 −1 0], at −0.42 C/m². Of that, +0.04 comes from the electrons with the atoms held, and −0.46 from the atoms' shifts, to which the vibration at 493 cm⁻¹ (83% O and 16% Pd, by kinetic energy) gives −0.25.", "A plate's most nearly longitudinal thickness vibration has a coupling k² of up to 0.5%, with the plate's normal along the lattice's [1 −1 0]. Along it, the static permittivity with the cell held is 15.3, and the stiffness against stretching is 249 GPa. A shear thickness vibration's k² is up to 2.6%, with the normal along (x, y, z) = (−0.96, 0.00, 0.29). Its motion is along (x, y, z) = (0.00, 1.00, 0.00), with an e of 0.41 C/m² in size and a stiffness at zero field of 47.8 GPa. The static permittivity along that normal is 15.1.", "In a film that its substrate holds in the plane, the transverse coefficient e₃₁,f, which is the charge on its faces for a stretch in the plane, is up to 0.68 C/m² in size, with the film's normal along the lattice's [1 −1 0]. With that normal, e₃₁,f is +0.68 C/m² for a stretch along (x, y, z) = (0.48, 0.84, −0.25), against +0.14 for one across that. Of the +0.68, −0.17 comes from the electrons with the atoms held, and +0.85 from the atoms' shifts, to which the vibration at 493 cm⁻¹ (83% O and 16% Pd, by kinetic energy) gives +0.57. The harvesting figure e₃₁,f²/ε is up to 3.4 GPa, with the normal along the lattice's [1 −1 0], where the film's relative permittivity is 15.4.", "In size, the largest longitudinal d is 4.4 pC/N, along the lattice's [1 −1 0]. The largest voltage coefficient g of a plate with electrodes on its faces, which is d over the free crystal's permittivity, both along its normal, is 31.3 mV m/N, along the lattice's [1 −1 0]. The largest shear coefficient of any cut is 9.3 pC/N in size, with the field along (x, y, z) = (−0.97, 0.00, 0.24), and the shear in a plane that contains the field. The crystal isn't polar, so an equal pressure on all sides gives no polarisation."]}, "run_times": {"this_property": ["r²SCAN DFPT Γ-point phonons, permittivity and Born charges with their ground state (9 atoms, 5×5×5 k-mesh, further k-points of its own for the field's response): 99 s on 4 vCPUs (Intel Xeon Platinum 8259CL).", "r²SCAN single point with Berry-phase polarisation, 5 runs (9 atoms, 5×5×5 k-mesh): 8 to 18 s each on 4 vCPUs, summing to 55 s.", "Together these used 10 vCPU-minutes."]}}